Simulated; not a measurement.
{"formula": "Al2SiTe", "space_group": "I-42d", "property": "surface energy and band edges", "of": {"face": "(1 0 1)", "termination": "half a plane of Al, with Te at 0.66 Å beneath it as cut"}, "method": {"name": "r²SCAN+rVV10 on a slab, with HSE06 for the band edges that are marked so", "program": "dft", "known_error": "In our tests on ten faces, ionisation energies were on average 0.4 eV off in HSE06 and 0.8 in r²SCAN, and up to 1.1 and 1.7 too low (MgO), and seven faces' affinities 0.3 and 0.4 eV off on average, and up to 0.9 and 1.2; the surface energy is untested."}, "notes": ["The band edges are the crystal's own, and leave out the face's states in the gap.", "The cut leaves half of one plane on each side, and a face that ends in a whole plane can have very different values.", "The cut breaks 7.6 Al–Te (2.74 Å) and 2.5 Al–Si (2.43 Å) bonds per nm², for the two new faces together.", "The slab is bare and stoichiometric. A learned potential (PET-OMat) chose its cut and starting positions, from which r²SCAN+rVV10 relaxed it, with its middle held. A reconstruction may have been missed.", "The remaining notes are on the crystal's structure and ground state.", "The gap in r²SCAN+rVV10 is typically 20 to 30% too narrow, by our tests.", "With spin–orbit coupling a gap in r²SCAN+rVV10 is usually too narrow, so it needn't be nearer the real one than the gap without."], "caution": "Some of these results are doubtful; see the notes after them.", "structure": {"cell": {"a": 5.941, "c": 11.883}, "sites": [["Al", "8d", 0.2047, 0.25, 0.125], ["Si", "4a", 0, 0, 0], ["Te", "4b", 0, 0, 0.5]], "relaxed_in": "r²SCAN+rVV10", "starting_structure": "a calculated one from the Alexandria database", "slab": {"atoms": 64, "thickness_A": 21.3, "surface_cell": {"a": 5.94, "b": 13.29, "gamma": 90.0}}}, "values": {"surface_energy_J_per_m2": 0.93, "ionisation_energy_eV": 4.95, "electron_affinity_eV": 3.72, "ionisation_energy_hse06_eV": 5.11, "electron_affinity_hse06_eV": 3.53, "gap_at_face_eV": 0.67, "filled_surface_states_above_valence_top_eV": 0.31, "empty_surface_states_below_conduction_bottom_eV": 0.26, "tensile_surface_stress_averaged_over_directions_N_per_m": 2.2, "outer_atoms_move_out_from_slab_middle_A": {"Al": -0.86}}, "ground_state": {"method": "r²SCAN+rVV10", "program": "dft", "energy_above_hull_meV_per_atom": 41, "magnetic_order": "none"}, "notes_on_the_results": {"notes": ["Relaxing moves Al atoms by up to 1.6 Å, so the values are of a face that has rearranged, and may no longer end as it was cut.", "The values leave out spin–orbit coupling, which takes the crystal's gap from 1.23 to 1.11 eV, and can move both band edges.", "Another cut of this face, which the learned potential puts about as low or lower, wasn't calculated to the end or failed a check."]}, "run_times": {"this_property": ["The learned potential PET-OMat, first guess at the structure, which DFT may not use (8 atoms): 8 s on 4 vCPUs (AMD EPYC).", "The learned potential PET-OMat, screening and relaxations of candidate slabs, 3 runs (at most 128 atoms): from 46 s (1 face) to 5.5 min (13 faces) on 16 vCPUs, summing to 7.1 min.", "r²SCAN+rVV10 relaxation in a fixed cell, 2 runs (cell with vacuum): 11 s (24 atoms, 9 k-points, 4 steps) and 45 s (48 atoms, 6 k-points, 7 steps) on 16 vCPUs.", "r²SCAN+rVV10 relaxation in a fixed cell (40 atoms, 9 k-points, cell with vacuum, 6 steps): 94 s on 4 vCPUs (Intel Xeon 6975P-C).", "r²SCAN+rVV10 single point, 7 runs: from 6 s (8 atoms, 54 k-points) to 94 s (48 atoms, 15 k-points, cell with vacuum) on 4 vCPUs, summing to 4.2 min.", "r²SCAN+rVV10 single point, 3 runs: from 11 s (32 atoms, 12 k-points, cell with vacuum) to 59 s (32 atoms, 80 k-points, cell with vacuum) on 16 vCPUs (AMD EPYC), summing to 93 s.", "r²SCAN+rVV10 single point with band energies, 3 runs (cell with vacuum): from 49 s (40 atoms, 9 k-points, bands at 20 k-points) to 84 s (64 atoms, 15 k-points, bands at 18 k-points) on 16 vCPUs (AMD EPYC), summing to 3.0 min.", "r²SCAN+rVV10 single point with band energies (8 atoms, 75 k-points, bands at 1 k-point): 8 s on 4 vCPUs (AMD EPYC).", "HSE06 single point with band energies (8 atoms, 75 k-points, bands at 3 k-points): 14 s on 16 vCPUs (AMD EPYC).", "r²SCAN+rVV10 single point, 3 runs: from 11 s (24 atoms, 9 k-points, cell with vacuum) to 19 s (16 atoms, 45 k-points) on 4 vCPUs (AMD EPYC), summing to 47 s.", "r²SCAN+rVV10 single point, 7 runs: from 15 s (48 atoms, 6 k-points, cell with vacuum) to 95 s (64 atoms, 49 k-points, cell with vacuum) on 16 vCPUs (AMD EPYC), summing to 4.0 min.", "HSE06 single point, 3 runs (cell with vacuum): from 20 s (24 atoms, 4 k-points) to 2.1 min (48 atoms, 6 k-points) on 16 vCPUs, summing to 2.9 min.", "r²SCAN+rVV10 relaxation in a fixed cell, 3 runs (cell with vacuum): from 15 s (24 atoms, 9 k-points, 6 steps) to 70 s (64 atoms, 8 k-points, 9 steps) on 16 vCPUs (AMD EPYC), summing to 2.0 min.", "r²SCAN+rVV10 single point with band energies (8 atoms, 32 k-points, bands at 1 k-point): 6 s on 4 vCPUs (Intel Xeon).", "Together these used 6.3 vCPU-hours.", "These runs were for 5 cuts of its faces together."]}}